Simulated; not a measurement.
{"formula": "CuPt3O8", "space_group": "R-3m", "property": "lattice thermal conductivity", "of": {"temperature_K": 600}, "method": {"name": "the phonons' Boltzmann equation with three-phonon, four-phonon and isotope scattering but none by electrons or spins, and wave-like tunnelling between branches, on forces from r²SCAN+rVV10", "program": "The DFT code, phono3py 4.13 and FourPhonon 1.3, with our own scripts for the force constants", "known_error": "In our test of r²SCAN+rVV10 near 300 K on 14 crystals of layers or chains, and none of molecules, it was typically a factor of 1.4 from the measured value, and mostly too high. None of those was a metal or a magnet, or held hydrogen."}, "notes": ["The conductivity is a mean over directions, for the perfect lattice as it is at 0 K, whether or not that survives to this temperature.", "The force constants were fitted to the forces in 46 randomly displaced supercells, without the long-range forces of Born charges, which need a gap.", "Across weak bonds the value is the least sure: in three layered crystals, other random supercells moved it by 11 to 24%, and the ratio of the best direction to the worst by up to 37%.", "The forces are those of the antiferromagnetic state that was calculated, at 0 K. Heat that the spins carry is left out, and so is their scattering of phonons. That scattering would lower the lattice's part, above all where the spins are disordered.", "The strongest bonds set the cubic forces' share, which says little of a loosely held atom.", "The carriers' medians are weighted by the heat that each mode carries, and that of the free path needn't be the product of the other two. These medians follow whichever modes still carry the heat, so more scattering can raise them.", "The carriers' speed along a direction is only its part that way, and the figures that name no direction are of the mean.", "Branches are counted from the lowest at each wavevector.", "The phonons' mesh has 729 wavevectors, and a listed mode's share of the heat is that of all its equivalent wavevectors together. The modes nearest Γ also stand for the longer waves that the mesh misses, so their shares, and those of the lowest frequencies, depend on the mesh.", "Tunnelling between branches is in the conductivity, and is left out of the shares of the heat and of the medians.", "The crystal is taken as perfectly ordered, and any mixing of its elements on one kind of site, as in a solid solution, would usually lower the conductivity, and greatly if their masses differ widely.", "An element's sites are numbered in the order in which the structure lists them.", "The heat capacity and the diffusivity too are the vibrations' alone.", "The supercells' electrons are smeared by 0.2 eV, which weakens any anomaly that comes from the Fermi surface.", "Wavevectors q are in the reciprocal axes of the conventional cell.", "The values leave out spin–orbit coupling.", "The remaining notes are on the crystal's structure and ground state.", "r²SCAN binds monovalent Cu in oxides too weakly against divalent Cu and the metal, by about 0.1 eV for each Cu atom in our test against measurement. So it makes Cu₂O unstable against CuO and Cu, though the real one is stable.", "The ground state's two gaps alone don't show whether spin–orbit coupling has inverted the bands.", "Without a U, r²SCAN+rVV10 can turn an insulating oxide or halide with moments into a metal.", "r²SCAN+rVV10 can give a metal moments that are too large, or that the real one lacks, and can choose the wrong order."], "structure": {"cell": {"a": 6.148, "c": 12.673}, "sites": [["Cu", "3a", 0, 0, 0], ["Pt", "9e", 0.5, 0, 0], ["O", "6c", 0, 0, 0.257], ["O", "18h", 0.1643, 0.8357, 0.5932]], "relaxed_in": "r²SCAN+rVV10", "starting_structure": "a calculated one from the Alexandria database"}, "values": {"conductivity_W_per_m_K": 18, "conductivity_by_axis_W_per_m_K": {"a": 26, "b": 26, "c": 2.2}, "isotopically_pure_conductivity_W_per_m_K": 18, "conductivity_in_100_nm_grains_W_per_m_K": 12, "conductivity_by_axis_within_one_100_nm_grain_W_per_m_K": {"a": 17, "b": 17, "c": 1.3}, "frequency_below_which_heat_is_carried_in_100_nm_grains_cm-1": {"50%": 87, "90%": 226}, "percent_of_heat_by_the_lowest_three_branches_in_100_nm_grains": 64, "lattice_thermal_diffusivity_mm2_per_s": 5.5, "isochoric_heat_capacity_MJ_per_m3_K": 3.29, "heat_carriers": {"median_free_path_nm": 46, "median_speed_km_per_s": 3.0, "median_lifetime_ps": 13, "percent_of_heat_capacity_that_carries_half_the_heat": 2.4}, "heat_carriers_along_the_best_direction": {"median_speed_km_per_s": 2.7, "median_lifetime_ps": 12, "percent_of_heat_capacity_that_carries_half_the_heat": 1.4}, "heat_carriers_along_the_worst_direction": {"median_speed_km_per_s": 1.2, "median_lifetime_ps": 28, "percent_of_heat_capacity_that_carries_half_the_heat": 0.24}, "frequency_below_which_heat_is_carried_cm-1": {"50%": 72, "90%": 190}, "percent_of_heat_by_frequency_cm-1": {"0 to 50": 34, "50 to 100": 34, "100 to 150": 18, "150 to 200": 5, "200 to 250": 3, "250 to 300": 1, "over 300": 4}, "percent_of_heat_by_branch": {"1": 19, "2": 23, "3": 32, "4": 9, "5": 2, "6": 0, "7 to 36": 15}, "modes_that_carry_the_most_heat": [{"branch": 3, "at": "q = (1/9, 0, 1/3)", "equivalent_wavevectors": 6, "frequency_cm-1": 43, "speed_km_per_s": 5.5, "lifetime_ps": 50, "percent_of_heat": 3.6}, {"branch": 3, "at": "q = (1/9, 0, 0)", "equivalent_wavevectors": 6, "frequency_cm-1": 41, "speed_km_per_s": 5.8, "lifetime_ps": 46, "percent_of_heat": 3.4}, {"branch": 3, "at": "q = (0, 1/9, 1/3)", "equivalent_wavevectors": 6, "frequency_cm-1": 42, "speed_km_per_s": 5.5, "lifetime_ps": 44, "percent_of_heat": 3.1}, {"branch": 2, "at": "q = (1/9, 0, 0)", "equivalent_wavevectors": 6, "frequency_cm-1": 24, "speed_km_per_s": 3.4, "lifetime_ps": 66, "percent_of_heat": 1.7}, {"branch": 3, "at": "q = (1/9, 1/9, 1/3)", "equivalent_wavevectors": 12, "frequency_cm-1": 71, "speed_km_per_s": 5.6, "lifetime_ps": 14, "percent_of_heat": 1.6}, {"branch": 2, "at": "q = (0, 1/9, 1/3)", "equivalent_wavevectors": 6, "frequency_cm-1": 27, "speed_km_per_s": 3.2, "lifetime_ps": 56, "percent_of_heat": 1.5}, {"branch": 2, "at": "q = (1/9, 1/9, 1/3)", "equivalent_wavevectors": 12, "frequency_cm-1": 43, "speed_km_per_s": 3.5, "lifetime_ps": 30, "percent_of_heat": 1.4}, {"branch": 3, "at": "q = (1/9, 1/9, 2/3)", "equivalent_wavevectors": 12, "frequency_cm-1": 73, "speed_km_per_s": 5.3, "lifetime_ps": 12, "percent_of_heat": 1.2}], "heat_capacity_weighted_anharmonic_linewidth_percent_of_frequency": 1.4, "cubic_forces_at_classical_thermal_displacements_percent_of_harmonic": 17, "four_phonon_percent_of_heat_carrying_phonons_scattering": 8, "tunnelling_percent_of_conductivity": 2}, "ground_state": {"method": "r²SCAN+rVV10", "program": "dft", "energy_above_hull_meV_per_atom": 113, "magnetic_order": "antiferromagnetic"}, "notes_on_the_results": {"notes": ["In r²SCAN+rVV10 the crystal has no gap, or one of under 0.1 eV. Heat that electrons carry, which is most of a good metal's, is left out, and so is their scattering of phonons. In our test, InAs, InSb and black phosphorus, whose calculated gaps are under 0.1 eV, came within 13% of their measured conductivities. Cu, TiC and θ-TaN came within 15% of the lattice's part in published calculations that have that scattering, but W was 4 times as high. Al was about 2 to 3.5 times as high as published even without it. TiN, HfN, TaC and NbC, which were checked for their high values, were 4 to 9 times as high as published lattice parts.", "The conductivity would be 10% higher without four-phonon scattering, and 10% lower in the relaxation-time approximation.", "Our own correction for the longest sound waves, which phono3py's mesh samples poorly, gives 7% of the conductivity.", "The grains' walls are taken to scatter every phonon. The conductivity in grains includes 0.46 W/(m K) of tunnelling, which was calculated again with the walls' scattering added to the modes' widths. The values by axis within one grain include tunnelling.", "By the fitted force constants, the lowest optical mode at Γ is 136 cm⁻¹, moving the atoms mostly along c, with 91% of its kinetic energy on Pt; and the lowest mode of the waves that double the cell, at q = (0, 0, 3/2), is 32 cm⁻¹, moving the atoms mostly perpendicular to c, with 76% of its kinetic energy on Pt and 16% on O (12% on O2). Under 40 cm⁻¹ the fit can be off by tens of cm⁻¹, and can hide a weak instability. A mode can be low because its atoms are heavy, so these shares needn't show which atom is held most loosely.", "A separate calculation of its harmonic spectrum, by frozen waves, found no imaginary mode at its own wavevectors."]}, "run_times": {"this_property": ["Drawing of randomly displaced supercells: 2 s on 4 vCPUs (AMD EPYC).", "r²SCAN+rVV10 single point, 50 runs (spin-polarised): from 61 s (72 atoms, 24 k-points) to 7.7 min (120 atoms, 48 k-points) on 16 vCPUs (AMD EPYC), summing to 1.8 h.", "phono3py and FourPhonon, phonon Boltzmann transport with three-phonon scattering and randomly sampled four-phonon processes, after a fit of force constants to given forces (12 atoms, 729 three-phonon q-points): 3.2 min on 16 vCPUs (AMD EPYC).", "Together these used 29 vCPU-hours."]}}